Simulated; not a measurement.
{"step": "the O vacancy + H₂ → 2 H on its cations", "site": "a vacancy of O", "place": "0.5 Å into the amorphous Al₂O₃ from interface 2, amorphous Al₂O₃ over amorphous SiO₂", "stack": "amorphous Al₂O₃ on amorphous SiO₂", "series": ["the reactions of one O vacancy (at O227, a vacancy of O) in a stack of amorphous Al₂O₃ on amorphous SiO₂, by the reagent"], "model": "The clean cell has 235 atoms and is 11.0 × 11.0 Å in the plane. It repeats 11 Å of amorphous Al₂O₃ and 13 Å of amorphous SiO₂, with no vacuum. The periodic stack has 11 Å of amorphous Al₂O₃ and 13 Å of amorphous SiO₂, with two abrupt interfaces and no hydrogen. Both glasses were melted and quenched together, with walls to keep their cations from mixing, on the learned potential NEP89, and then annealed on the learned potential PET-MAD, while a restraint kept the layers from polarising along the normal. This one was chosen from 8 that r²SCAN relaxed, by their energies, gaps, built-in fields and odd coordinations. r²SCAN aged it by keeping whichever of 140 local disturbances lowered it, and relaxed its atoms and its period at a fixed area. It is one model of many possible local structures.", "method": "Plane-wave PAW DFT in our DFT code, with waves that fade out about a cutoff of 510 eV and end at 561, the one k-point (¼, ¼, ¼) and 0.01 eV of Gaussian smearing. A model of springs sketched routes for this step, with its possible partners and the sides from which they meet. A learned potential followed those, and proposed 4 routes. The meta-GGA r²SCAN took a single point at each one's top, and relaxed the ends of each, with all atoms free in a fixed lattice. It ran a climbing-image nudged elastic band of five inner images on 1 of them. The screened hybrid HSE06 then relaxed that route's ends and band again. The values in the double range-separated hybrid HISS are single points on HSE06's structures. The values in r²SCAN+rVV10 and the GGA RPBE are single points on r²SCAN's structures. The periodic images of each stage's fitted dipole are removed by this study's own model of layered dielectrics. Every functional's start, top and end were solved with a search for lower electronic states. This is one step at one site of one model, and another mechanism can be lower. The energies have no vibrations, tunnelling or temperature.", "known_errors": "Against 10 measured activation energies of H₂'s reaction with dangling bonds and of the H's loss, with zero-point terms, HSE06 was 0.35 eV off on average (16% of their size). That missed our marks, but beat predicting no change between like cases. The others' mean misses were: HISS 0.36 eV (17%), r²SCAN 0.39 eV (18%). At the Si and Ge of a channel, its barriers counted from H₂ in the gas were on average 0.33 eV too low (21%), and its energies to free an H atom 0.48 eV too high (18%). Some of the measured barriers count from H₂ dissolved in the oxide, which could move that first error by 0.1 eV (6%) either way. Those are all in Si, SiGe, SiC or SiO₂, and no other material's, passivant's or step's energy was checked. In 162 cases drawn at random, a wider search from another seed found a top over 0.1 eV lower in r²SCAN for 11, by up to 1.05 eV (65% of its barrier). In 124 cases, VASP's r²SCAN barrier on the same structures differed by 0.01 eV on average (0.9%). A site alone was relaxed once from the clean stack's structure, with no search for lower forms. ", "notes": ["In r²SCAN another route's start, with the reactants placed otherwise, lies 0.97 eV under this one's, so the barrier from there is that much higher."], "conventions": "The reaction energy is the end's less the start's. Each is this route's own local minimum, with the reactants or the products side by side, and their lowest form can lie well under it. Atoms keep their numbers in the clean stack, but for added ones and the site's own H, which follow those, and z runs across the layers. Each near atom is given in one periodic image, so a bond may cross the cell's edge. An IAO charge is an atom's charge in our DFT code's intrinsic atomic orbitals.", "bonds_in_HSE06": {"broken": ["Al24–Al35", "H236–H237"], "formed": ["Al24–H236", "Al24–H237", "Al35–O59", "Al35–H237", "Al48–H236", "Al51–O234"]}, "barrier_eV": {"HSE06": 0.41, "HISS": 0.39}, "reverse_barrier_eV": {"HSE06": 2.18, "HISS": 2.33}, "reaction_energy_eV": {"HSE06": -1.77, "HISS": -1.94}, "agreement_of_the_functionals": {"spread_of_the_barrier": "0.24 eV, or 59% of HSE06's barrier", "all_give_the_reaction_energy_one_sign": true}, "paths": {"HSE06": {"distance_along_it_angstrom": [0.0, 1.61, 3.01, 4.56, 6.25, 7.6, 9.4], "uncorrected_energy_eV": [0.0, 0.07, 0.12, 0.41, -1.47, -1.71, -1.76], "lengths_angstrom": {"Al24–Al35": [2.8, 2.76, 2.68, 2.71, 3.03, 3.36, 3.38], "Al24–H236": [3.21, 3.08, 3.13, 2.67, 2.14, 1.79, 1.82], "Al24–H237": [2.6, 2.62, 2.52, 1.99, 1.65, 1.75, 1.74], "Al35–O59": [2.97, 3.0, 3.08, 3.08, 2.75, 2.05, 2.05], "Al35–H237": [3.8, 3.7, 3.38, 2.34, 1.68, 1.81, 1.84], "Al48–H236": [2.06, 2.02, 1.95, 1.7, 1.61, 1.63, 1.64], "Al51–O234": [2.78, 2.76, 2.69, 2.69, 2.6, 2.27, 2.29], "H236–H237": [0.76, 0.76, 0.77, 0.91, 2.18, 2.29, 2.29]}}}, "rates": {"about": "Estimates as (kT/h) exp(−barrier/kT), with any zero-point term above, and with no entropy or tunnelling. They are for atoms that already lie as at that end, so the supply of a reactant isn't in them. A barrier under 0.15 eV has none, nor has a path with no top between its ends, or an end that is held or that lies over a dip. The isotope ratio is from the harmonic partition functions of the modes above. An error of 0.1 eV is a factor of 18 at 125 °C, and of 6 at 400 °C.", "forward at 125 °C": {"log10_per_second": {"HSE06": 8.0, "HISS": 8.3}, "spread_in_decades": 3.0, "rate_over_that_with_D_for_every_moving_H": 1.9}, "forward at 400 °C": {"log10_per_second": {"HSE06": 10.3, "HISS": 10.4}, "spread_in_decades": 1.8, "rate_over_that_with_D_for_every_moving_H": 1.9}, "reverse at 125 °C": {"log10_per_second": {"HSE06": -14.3, "HISS": -16.2}, "spread_in_decades": 2.0, "rate_over_that_with_D_for_every_moving_H": 1.3}, "reverse at 400 °C": {"log10_per_second": {"HSE06": -3.0, "HISS": -4.1}, "spread_in_decades": 1.2, "rate_over_that_with_D_for_every_moving_H": 1.3}}, "electrons_in_HSE06": {"gap of amorphous Al₂O₃, eV": 5.44, "start": {"iao_charges": {"H236": 0.11, "H237": 0.01, "Al24": 0.97, "Al48": 1.15, "Al35": 1.09}, "localised orbitals over the valence edge of amorphous Al₂O₃": [{"eV": 1.52, "spin": "both", "filling": 1.0, "largest_shares": {"Al24": 0.26, "Al35": 0.17, "Al48": 0.13, "O79": 0.1}}, {"eV": 5.91, "spin": "both", "filling": 0.0, "largest_shares": {"Al35": 0.05, "Al48": 0.05, "Al24": 0.05, "H237": 0.04}}]}, "top": {"iao_charges": {"H236": -0.04, "H237": 0.04, "Al24": 1.01, "Al48": 1.31, "Al35": 1.0}, "localised orbitals over the valence edge of amorphous Al₂O₃": [{"eV": 2.03, "spin": "both", "filling": 1.0, "largest_shares": {"Al35": 0.18, "Al24": 0.18, "H237": 0.17, "H236": 0.13}}, {"eV": 6.37, "spin": "both", "filling": 0.0, "largest_shares": {"H237": 0.09, "H236": 0.09, "Al35": 0.07, "Al24": 0.06}}]}, "end": {"iao_charges": {"H236": -0.26, "H237": -0.29, "Al24": 1.22, "Al48": 1.29, "Al35": 1.28}, "localised orbitals over the valence edge of amorphous Al₂O₃": [{"eV": 0.04, "spin": "both", "filling": 1.0, "largest_shares": {"H237": 0.28, "H236": 0.11, "O234": 0.09, "O91": 0.08}}]}}, "ends_in_HSE06": {"start": [{"atom": "H236", "bonds_angstrom": {"H237": 0.76}}, {"atom": "H237", "bonds_angstrom": {"H236": 0.76}}, {"atom": "Al24", "bonds_angstrom": {"O102": 1.744, "O228": 1.748, "O79": 1.848, "Al35": 2.796}, "bond_angles_degrees": [68.7, 98.5, 104.4, 108.7, 114.6, 146.9]}, {"atom": "Al48", "bonds_angstrom": {"O91": 1.708, "O90": 1.777, "O67": 1.797}, "bond_angles_degrees": [95.2, 111.7, 114.6]}, {"atom": "Al35", "bonds_angstrom": {"O234": 1.727, "O67": 1.73, "O183": 1.766, "Al24": 2.796}, "bond_angles_degrees": [100.8, 106.8, 107.2, 111.3, 111.5, 117.9]}], "end": [{"atom": "H236", "bonds_angstrom": {"Al48": 1.639, "Al24": 1.824}, "bond_angles_degrees": [139.4]}, {"atom": "H237", "bonds_angstrom": {"Al24": 1.741, "Al35": 1.839}, "bond_angles_degrees": [141.0]}, {"atom": "Al24", "bonds_angstrom": {"H237": 1.741, "O102": 1.744, "O228": 1.755, "H236": 1.824, "O79": 1.827}}, {"atom": "Al48", "bonds_angstrom": {"H236": 1.639, "O91": 1.703, "O90": 1.764, "O67": 1.792}, "bond_angles_degrees": [97.6, 106.7, 110.2, 111.3, 114.8, 115.2]}, {"atom": "Al35", "bonds_angstrom": {"O234": 1.726, "O67": 1.748, "O183": 1.748, "H237": 1.839, "O59": 2.051}}]}, "near_atoms_in_HSE06_angstrom": {"start": {"H237": [-0.83, -0.88, -0.88], "H236": [-1.17, -0.53, -1.46], "Al48": [-1.29, 0.67, 0.21], "Al24": [1.48, -0.85, 0.32], "Al35": [0.4, 0.81, 2.3], "O67": [-1.19, 1.34, 1.87], "O228": [1.21, -2.17, -0.79], "O99": [-1.68, -2.48, 0.81], "O202": [1.23, 2.84, -0.66], "O91": [-1.21, 1.9, -0.97], "O79": [1.24, -1.77, 1.9], "O90": [-2.91, -0.04, 0.41], "O220": [-1.59, -1.33, -3.22], "O102": [3.12, -0.35, 0.01], "Al5": [-0.16, -2.82, 1.74], "Si155": [-0.34, 3.25, -0.83], "Al12": [2.07, 2.82, 0.79], "O234": [1.53, 2.11, 2.28], "O183": [0.6, -0.04, 3.83], "Si153": [1.12, -3.75, -0.83], "Al41": [-2.29, 1.62, 3.26], "Al28": [2.09, -1.17, 3.43], "Si142": [3.92, -0.67, -1.35], "Si141": [-3.13, -0.93, -3.57], "O120": [3.73, 2.36, 1.32], "O115": [3.26, 0.24, 3.19], "O199": [-2.21, -0.03, 4.08], "O225": [-3.58, 0.45, -2.89], "Al1": [-4.35, 0.84, 0.97], "O59": [-1.1, 2.05, 4.54], "Al7": [-0.71, 0.32, 5.14], "Al51": [1.55, 4.76, 3.12]}, "top, those over 0.1 Å from the start": {"H237": [0.0, 0.0, 0.0], "H236": [-0.6, -0.18, -0.66], "Al48": [-1.7, 0.92, 0.03], "Al24": [1.7, -0.93, 0.45], "Al35": [0.44, 0.73, 2.18], "O67": [-1.19, 1.22, 1.71], "O99": [-1.63, -2.2, 0.95], "O202": [1.04, 2.65, -0.61], "O91": [-1.57, 2.24, -1.02], "O79": [1.3, -1.91, 1.95], "O90": [-3.14, 0.0, 0.31], "O220": [-1.28, -0.69, -2.99], "O102": [3.3, -0.45, -0.03], "Si155": [-0.42, 3.36, -0.81], "Al12": [1.91, 2.81, 0.83], "O234": [1.41, 2.16, 2.37], "Si153": [1.01, -3.67, -0.82], "Al41": [-2.27, 1.64, 3.11], "Si142": [4.11, -0.67, -1.39], "Si141": [-2.87, -0.69, -3.34], "O120": [3.59, 2.37, 1.32], "O199": [-2.22, 0.0, 3.97], "O225": [-3.75, 0.46, -2.63], "Al1": [-4.55, 0.81, 0.99], "O59": [-1.15, 2.08, 4.45]}, "end, those over 0.1 Å from the start": {"H237": [1.21, 0.63, 1.23], "H236": [-0.21, -0.41, -0.24], "Al48": [-1.4, 0.65, 0.11], "Al35": [0.34, 1.21, 2.74], "O67": [-1.14, 1.19, 1.8], "O228": [1.34, -2.18, -0.8], "O202": [1.15, 2.7, -0.57], "O91": [-1.35, 1.97, -0.97], "O79": [1.13, -1.69, 1.86], "O90": [-2.99, -0.07, 0.34], "O220": [-1.47, -1.14, -3.04], "Al12": [2.01, 2.78, 0.88], "O234": [1.49, 2.47, 2.54], "Al41": [-2.28, 1.58, 3.15], "Si141": [-3.03, -0.85, -3.42], "O59": [-0.81, 1.99, 4.24]}}, "in_a_second_code_eV": {"about": "r²SCAN single points on the same structures, over the start and uncorrected.", "VASP 6.6.1": {"top": 0.38, "end": -1.85}, "our DFT code": {"top": 0.4, "end": -1.83}}, "run_times": ["r²SCAN relaxation in our DFT code (235 atoms): 40 s on 16 vCPUs (AMD EPYC).", "r²SCAN single point with a search for lower states in our DFT code, 5 runs (234 to 236 atoms): 67 to 260 s each on 16 vCPUs (AMD EPYC, Intel Xeon).", "searches for saddles and their ends with a learned potential, and not DFT (236 atoms): 64 s on one shared H100.", "r²SCAN single point in our DFT code, 4 runs (236 atoms): 20 to 54 s each on 16 vCPUs (AMD EPYC, Intel Xeon, Intel Xeon 6975P-C).", "r²SCAN relaxation of a reaction's end in our DFT code, 9 runs (234 to 236 atoms): 47 to 359 s each on 16 vCPUs (AMD EPYC, Intel Xeon, Intel Xeon 6975P-C).", "r²SCAN elastic band in our DFT code (236 atoms): 1,291 s on 16 vCPUs (Intel Xeon).", "HSE06 relaxation in our DFT code (235 atoms): 16 s on one H200.", "HSE06 single point with a search for lower states in our DFT code (235 atoms): 25 s on one H200.", "HSE06 relaxation of a reaction's end in our DFT code (236 atoms): 572 s on 16 vCPUs (Intel Xeon).", "HSE06 relaxation of a reaction's end in our DFT code, 2 runs (234 to 236 atoms): 12 to 18 s each on one H100.", "HSE06 elastic band in our DFT code (236 atoms): 107 s on one H100.", "HSE06 single point with a search for lower states in our DFT code, 4 runs (234 to 236 atoms): 24 to 27 s each on one H100.", "HISS single point with a search for lower states in our DFT code, 4 runs (234 to 236 atoms): 38 to 40 s each on one H100.", "HISS single point with a search for lower states in our DFT code (235 atoms): 36 s on one H200.", "RPBE single point with a search for lower states in our DFT code, 5 runs (234 to 236 atoms): 51 to 198 s each on 16 vCPUs (AMD EPYC, Intel Xeon).", "r²SCAN+rVV10 single point with a search for lower states in our DFT code, 5 runs (234 to 236 atoms): 65 to 218 s each on 16 vCPUs (AMD EPYC, Intel Xeon).", "r²SCAN displacements of hydrogen in our DFT code, 3 runs (236 atoms): 182 to 215 s each on 16 vCPUs (AMD EPYC)."]}